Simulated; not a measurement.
{"formula": "Rb2PdRh2S4", "space_group": "Fmmm", "property": "Bader charges", "method": {"name": "r²SCAN, with Bader's analysis of the density", "program": "our DFT code", "known_error": "In our tests on over 100 crystals, our DFT code's and VASP's mean charges of an element differed by 0.01 e in the median, and by about 0.3 e at most, in perchlorates, where our DFT code's match a calculation with all the electrons."}, "notes": ["A Bader charge is not an oxidation state: in a salt it's usually smaller, and in an alloy it also counts how the atoms share the space.", "Our own script averages the atoms' charges, and gives any maximum of the density on a bond between two like atoms of a non-metal or metalloid to those atoms.", "The remaining notes are on the crystal's structure and ground state.", "r²SCAN can choose the wrong magnetic order, or give one to a crystal that really has none."], "caution": "The crystal's structure or ground state is in some doubt; see the notes after the results.", "values": {"mean_charges_e": {"Rb": 0.83, "Pd": 0.25, "Rh": 0.33, "S": -0.64}, "mean_basin_volumes_Å3": {"Rb": 27.5, "Pd": 18.7, "Rh": 19.1, "S": 26.7}}, "structure": {"cell": {"a": 6.006, "b": 10.578, "c": 13.76}, "sites": [["Rb", "8i", 0, 0, 0.3418], ["Pd", "4a", 0, 0, 0], ["Rh", "8e", 0.25, 0.25, 0], ["S", "16m", 0, 0.1666, 0.1133]], "relaxed_in": "r²SCAN", "starting_structure": "a calculated one from the Open Quantum Materials Database"}, "ground_state": {"method": "r²SCAN", "program": "our DFT code", "energy_above_hull_meV_per_atom": 27, "magnetic_order": "antiferromagnetic"}, "notes_on_the_results": {"notes": ["The remaining notes are on the crystal's structure and ground state.", "Calculated moments can open a gap as narrow as this crystal's in one that is really a metal, as r²SCAN's do in TaSe₂, though a real gap may also be wider.", "The ground state leaves out spin–orbit coupling, which is strong on Rh, and can change or remove the moments, and with them the order and any gap."]}, "run_times": {"this_property": ["Our DFT code, r²SCAN single point with Bader charges (18 atoms, 108 k-points, spin-polarised): 43 s on 16 vCPUs (Intel Xeon)."]}}